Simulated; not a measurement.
{"material": "amorphous In₀.₈Ta₀.₂O₁.₇ on AlGaAs₂", "family": "amorphous insulators on silicon, germanium and other cubic channels", "design": {"channel": "AlGaAs2", "host": "In", "guest": "Ta", "share": 0.2, "nitrogen": 0}, "what": "one cell of amorphous In₀.₈Ta₀.₂O₁.₇", "formula": "In32Ta8O68", "method": "Quenched from the melt with the learned potential PET-MAD, which also gave the vibrations, and relaxed with its cell in r²SCAN (our DFT code). The gap with vibrations is from one snapshot, so its difference from the gap at rest is noisy. A gap is at Γ. It passes over one filled level for every 20 anions, and up to as many empty ones that are spread over fewer than ten atoms. The optical permittivity is from r²SCAN in VASP.", "check_against_measurements": {"summary": "This method failed its check, against internal photoemission from one group on 12 channels and photoemission from seven groups on silicon. Between channels, a change in the insulator's conduction edge over the channel's valence edge was 0.68 eV off (root mean square), where 0.5 was allowed and predicting no change gives 0.70. A change of insulator was 0.69 eV off for electrons, against 0.64, and 0.87 for holes, against 0.92. Without silica, both were about twice as far off as predicting no change. Against internal photoemission, the conduction edges of insulators other than silica lay 0.5 eV too low on silicon, on average, and 0.5 eV too high on germanium. Barriers for holes were 0.7 eV too high on average, and Al₂O₃'s and HfO₂'s on silicon 0.9 to 2.3 eV too high. Nine of the alloy channels weren't compared, SiGe among them. The channel's gap, which the barrier for electrons subtracts, is unchecked, as are the density, the permittivity and the bonds.", "properties": {}}, "caveats": ["By our own rule, a cell is partly crystallised if its cations' strongest Bragg peak is over half a perfect crystal's. Glassy ones have 0.15 to 0.4 of it, and some lie between.", "The hybrid's gaps of these glasses can miss those of real films by about 2 eV either way. Silica's is 9.9 eV against a measured 8.9 (Afanas'ev and Stesmans, 2000)."], "quench_ps": 14.4, "partly_crystallised": false, "density_g_cm3": 7.335, "optical_permittivity_zz": 4.46, "gap_ev": {"r2scan": 2.147, "hse06": 3.126, "dielectric_dependent_pbe0": 3.62, "dielectric_dependent_pbe0_with_vibrations": 3.347}, "cations": {"In": {"anions_around": 5.688, "median_bond_angstrom": 2.164}, "Ta": {"anions_around": 6.125, "median_bond_angstrom": 1.985}}, "largest_force_left_ev_angstrom": 0.036, "structure_from_learned_potential": {"lattice_angstrom": [[11.267, 0.0, 0.0], [0.0, 11.267, 0.0], [0.0, 0.0, 11.267]], "sites_fractional": [["In", 0.9544, 0.1866, 0.2216], ["In", 0.7353, 0.6715, 0.1056], ["In", 0.1718, 0.0638, 0.4184], ["O", 0.4907, 0.8057, 0.5162], ["In", 0.7596, 0.3729, 0.2181], ["O", 0.9487, 0.9811, 0.7719], ["In", 0.0058, 0.3826, 0.4355], ["Ta", 0.2299, 0.8234, 0.2153], ["O", 0.7026, 0.5467, 0.2531], ["O", 0.9341, 0.7072, 0.519], ["O", 0.3717, 0.1644, 0.29], ["In", 0.9357, 0.8569, 0.6307], ["O", 0.5954, 0.8077, 0.1618], ["O", 0.9354, 0.381, 0.1364], ["O", 0.3622, 0.6886, 0.9199], ["O", 0.9458, 0.5418, 0.339], ["Ta", 0.0595, 0.0958, 0.6957], ["O", 0.8463, 0.2588, 0.8791], ["In", 0.1338, 0.1573, 0.9827], ["In", 0.1516, 0.3927, 0.8033], ["In", 0.3084, 0.8234, 0.5659], ["In", 0.2995, 0.5551, 0.0708], ["O", 0.2918, 0.4406, 0.921], ["O", 0.714, 0.5859, 0.5278], ["Ta", 0.9037, 0.4097, 0.9622], ["O", 0.9096, 0.1687, 0.6067], ["O", 0.3284, 0.9913, 0.48], ["In", 0.4885, 0.7836, 0.3143], ["In", 0.794, 0.669, 0.379], ["O", 0.8951, 0.5829, 0.02], ["O", 0.0348, 0.2616, 0.7449], ["O", 0.348, 0.6925, 0.1883], ["O", 0.6674, 0.8399, 0.3873], ["O", 0.1653, 0.0704, 0.8273], ["O", 0.8788, 0.023, 0.305], ["Ta", 0.8497, 0.2982, 0.7078], ["O", 0.8665, 0.2795, 0.3692], ["In", 0.0248, 0.5539, 0.1657], ["O", 0.5702, 0.0656, 0.2422], ["In", 0.7138, 0.9455, 0.2344], ["In", 0.5104, 0.4861, 0.2725], ["O", 0.2361, 0.7601, 0.4082], ["O", 0.9663, 0.8137, 0.9875], ["O", 0.7976, 0.9563, 0.5611], ["O", 0.7985, 0.9688, 0.069], ["In", 0.6481, 0.5266, 0.8933], ["In", 0.3551, 0.0902, 0.6336], ["O", 0.1101, 0.2314, 0.333], ["O", 0.1364, 0.4987, 0.4909], ["O", 0.0666, 0.9718, 0.5643], ["O", 0.1376, 0.7498, 0.8002], ["In", 0.735, 0.1423, 0.9981], ["O", 0.01, 0.5124, 0.8358], ["O", 0.5091, 0.6212, 0.3977], ["O", 0.3605, 0.6465, 0.6178], ["O", 0.5416, 0.1597, 0.0009], ["O", 0.1258, 0.9499, 0.2785], ["O", 0.1817, 0.466, 0.1917], ["O", 0.2932, 0.415, 0.6891], ["O", 0.558, 0.6239, 0.7513], ["O", 0.6389, 0.0815, 0.4524], ["In", 0.8498, 0.5867, 0.658], ["O", 0.3726, 0.9151, 0.2461], ["O", 0.7969, 0.4642, 0.796], ["In", 0.2668, 0.8576, 0.8838], ["In", 0.4242, 0.0563, 0.1262], ["In", 0.5185, 0.3168, 0.6728], ["O", 0.4218, 0.1883, 0.7802], ["O", 0.84, 0.772, 0.2262], ["O", 0.1306, 0.6261, 0.0154], ["O", 0.2964, 0.1909, 0.063], ["O", 0.5997, 0.3174, 0.3175], ["O", 0.7398, 0.4073, 0.0203], ["In", 0.5248, 0.0427, 0.8405], ["In", 0.5153, 0.7646, 0.9977], ["In", 0.3199, 0.4845, 0.5185], ["Ta", 0.6328, 0.9143, 0.5514], ["O", 0.5079, 0.4744, 0.5781], ["O", 0.8962, 0.7283, 0.7683], ["O", 0.6737, 0.7779, 0.636], ["O", 0.4338, 0.9356, 0.966], ["O", 0.3681, 0.4063, 0.3653], ["O", 0.6971, 0.2673, 0.6639], ["O", 0.7061, 0.0314, 0.8532], ["O", 0.0835, 0.7221, 0.2322], ["O", 0.2069, 0.8749, 0.0599], ["In", 0.3834, 0.5528, 0.7881], ["In", 0.2697, 0.3139, 0.2371], ["In", 0.822, 0.1124, 0.4568], ["Ta", 0.556, 0.6434, 0.5797], ["O", 0.0624, 0.328, 0.9637], ["O", 0.777, 0.2009, 0.1606], ["O", 0.5395, 0.0044, 0.6575], ["O", 0.4169, 0.4075, 0.1293], ["O", 0.5671, 0.5895, 0.0479], ["O", 0.4551, 0.2179, 0.5241], ["In", 0.8168, 0.8876, 0.8934], ["In", 0.9697, 0.905, 0.1585], ["O", 0.5175, 0.4066, 0.8396], ["O", 0.183, 0.1588, 0.5899], ["In", 0.0842, 0.6594, 0.4143], ["Ta", 0.5213, 0.1812, 0.3708], ["In", 0.4249, 0.305, 0.966], ["Ta", 0.0259, 0.6809, 0.8984], ["O", 0.0184, 0.0781, 0.0908], ["O", 0.3241, 0.9189, 0.7224], ["O", 0.9094, 0.4179, 0.5987], ["O", 0.6974, 0.7471, 0.9346]]}, "structure_after_r2scan": {"lattice_angstrom": [[11.63, 0.516, 0.372], [0.516, 10.714, 0.298], [0.372, 0.298, 11.325]], "sites_fractional": [["In", 0.9654, 0.1676, 0.2454], ["In", 0.7174, 0.6837, 0.1049], ["In", 0.2132, 0.0771, 0.4124], ["O", 0.5259, 0.8031, 0.5386], ["In", 0.7551, 0.3715, 0.2216], ["O", 0.9643, 0.9893, 0.741], ["In", 0.0042, 0.37, 0.4454], ["Ta", 0.2169, 0.8425, 0.2228], ["O", 0.7034, 0.5553, 0.2574], ["O", 0.9284, 0.7205, 0.4982], ["O", 0.3547, 0.1693, 0.3086], ["In", 0.9573, 0.8744, 0.5928], ["O", 0.5797, 0.8103, 0.171], ["O", 0.9355, 0.3739, 0.1385], ["O", 0.3596, 0.6839, 0.9232], ["O", 0.9493, 0.5393, 0.3449], ["Ta", 0.0791, 0.0945, 0.6927], ["O", 0.8536, 0.2543, 0.8798], ["In", 0.1468, 0.1119, 0.0102], ["In", 0.1623, 0.3679, 0.8113], ["In", 0.2787, 0.8178, 0.5626], ["In", 0.2706, 0.562, 0.0637], ["O", 0.2808, 0.4423, 0.9189], ["O", 0.7066, 0.5977, 0.5224], ["Ta", 0.9123, 0.3998, 0.9705], ["O", 0.9462, 0.1914, 0.5827], ["O", 0.3618, 0.9668, 0.4721], ["In", 0.5023, 0.8416, 0.3437], ["In", 0.7962, 0.6694, 0.3674], ["O", 0.8931, 0.5789, 0.0008], ["O", 0.0374, 0.2645, 0.7408], ["O", 0.3306, 0.6932, 0.1701], ["O", 0.6916, 0.8526, 0.3938], ["O", 0.1681, 0.0585, 0.8316], ["O", 0.8851, 0.0289, 0.3481], ["Ta", 0.8615, 0.3086, 0.7108], ["O", 0.8598, 0.2963, 0.3679], ["In", 0.9954, 0.5689, 0.1623], ["O", 0.5456, 0.0563, 0.2697], ["In", 0.7276, 0.0096, 0.2692], ["In", 0.4921, 0.5128, 0.2484], ["O", 0.2168, 0.7638, 0.396], ["O", 0.945, 0.8198, 0.9468], ["O", 0.7993, 0.9767, 0.5747], ["O", 0.7762, 0.9542, 0.0966], ["In", 0.6396, 0.5277, 0.8973], ["In", 0.3745, 0.0705, 0.6392], ["O", 0.1079, 0.2415, 0.3351], ["O", 0.141, 0.48, 0.4867], ["O", 0.1162, 0.9499, 0.563], ["O", 0.1586, 0.7301, 0.7934], ["In", 0.7466, 0.1342, 0.0052], ["O", 0.0171, 0.4993, 0.8343], ["O", 0.4923, 0.6411, 0.387], ["O", 0.3513, 0.6354, 0.601], ["O", 0.549, 0.1537, 0.0125], ["O", 0.1441, 0.9982, 0.2733], ["O", 0.1609, 0.495, 0.2098], ["O", 0.3014, 0.4041, 0.6973], ["O", 0.5455, 0.6137, 0.7268], ["O", 0.6382, 0.1061, 0.4453], ["In", 0.8331, 0.6132, 0.6482], ["O", 0.3648, 0.9102, 0.2375], ["O", 0.7906, 0.4716, 0.7839], ["In", 0.2622, 0.8596, 0.8792], ["In", 0.4301, 0.0551, 0.1329], ["In", 0.5351, 0.2973, 0.6828], ["O", 0.4278, 0.1808, 0.7921], ["O", 0.8597, 0.7268, 0.1945], ["O", 0.1066, 0.6393, 0.0173], ["O", 0.2936, 0.1845, 0.07], ["O", 0.586, 0.3281, 0.2958], ["O", 0.7465, 0.404, 0.0219], ["In", 0.5394, 0.0326, 0.8607], ["In", 0.4688, 0.7557, 0.0483], ["In", 0.3156, 0.459, 0.5221], ["Ta", 0.6537, 0.9061, 0.5699], ["O", 0.511, 0.4448, 0.5585], ["O", 0.9222, 0.732, 0.7427], ["O", 0.7129, 0.788, 0.6799], ["O", 0.4254, 0.9354, 0.9697], ["O", 0.3782, 0.3953, 0.3623], ["O", 0.7227, 0.2587, 0.6538], ["O", 0.7161, 0.0278, 0.8589], ["O", 0.0722, 0.7594, 0.2259], ["O", 0.1963, 0.9036, 0.0539], ["In", 0.3741, 0.5566, 0.7834], ["In", 0.2581, 0.3298, 0.2424], ["In", 0.8038, 0.1529, 0.4862], ["Ta", 0.5434, 0.6158, 0.5582], ["O", 0.0689, 0.2983, 0.9663], ["O", 0.7747, 0.1867, 0.1739], ["O", 0.5558, 0.0075, 0.6707], ["O", 0.3924, 0.4093, 0.1256], ["O", 0.5579, 0.5762, 0.071], ["O", 0.4471, 0.219, 0.5374], ["In", 0.7946, 0.8507, 0.8459], ["In", 0.9497, 0.883, 0.1195], ["O", 0.5223, 0.4023, 0.8437], ["O", 0.2082, 0.1526, 0.5859], ["In", 0.0832, 0.6459, 0.3979], ["Ta", 0.501, 0.2053, 0.3749], ["In", 0.4173, 0.3025, 0.9687], ["Ta", 0.0292, 0.6735, 0.8763], ["O", 0.9921, 0.0699, 0.0906], ["O", 0.3326, 0.8979, 0.7136], ["O", 0.9098, 0.4376, 0.5973], ["O", 0.6812, 0.7228, 0.927]]}, "run_times": ["r²SCAN and HSE06 on the channel's crystal in our DFT code (8 atoms): 41 s on 16 vCPUs (AMD EPYC).", "melt, quench and vibrations of the glass with PET-MAD, 6 runs (108 atoms): 2,632 to 2,988 s each on 4 vCPUs (AMD EPYC).", "r²SCAN relaxation of the glass in our DFT code, 6 runs (108 atoms): 119 to 1,068 s each on 16 vCPUs (AMD EPYC, Intel Xeon).", "levels of the glass in our DFT code, once with HSE06 and twice with dielectric-dependent PBE0, 6 runs (108 atoms): 270 to 510 s each on 16 vCPUs (AMD EPYC, Intel Xeon).", "melt and quench of the insulator on the channel with PET-MAD, 10 runs (235 atoms): 576 to 1,310 s each on 16 vCPUs (AMD EPYC, Intel Xeon).", "r²SCAN relaxation of the stack in our DFT code, 10 runs (235 atoms): 218 to 436 s each on 16 vCPUs (AMD EPYC, Intel Xeon)."]}